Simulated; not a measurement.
{"formula": "Ho3CuSiS7", "space_group": "P6_3", "property": "refractive index and optical absorption", "method": {"name": "r²SCAN by independent particles, moved to HSE06's gap, without excitons, local fields, phonons or spin–orbit coupling", "program": "our DFT code"}, "notes": ["The 4f electrons of Ho are held in the core, so every transition from or to them is missing, and the real crystal can absorb light below these onsets.", "The onsets share the error of HSE06's gap. In our tests on 80 compounds of Cu or Ag, HSE06 missed the measured gap by 0.35 eV on average, and was usually too narrow.", "Coordinates of k are in the reciprocal axes of the conventional cell.", "The remaining notes are on the crystal's structure and ground state.", "Ho is calculated as trivalent, with its 4f electrons held in the core, so their moment and levels are left out. Its PAW file is pslibrary's, regenerated with an added f projector that was set by agreement with VASP.", "r²SCAN puts Cu's and Ag's filled d levels too high, so such a compound's gap is typically 0.6 to 1.1 eV too narrow, and can close."], "values": {"refractive_index_at_long_wavelengths": 2.57, "electronic_permittivity": 6.61, "refractive_index_at_589_nm": 2.71, "refractive_index_at_589_nm_by_polarisation": {"across c": 2.74, "along c": 2.65}, "birefringence_at_long_wavelengths": 0.068, "birefringence_at_589_nm": 0.089, "abbe_number": 14, "onset_of_direct_absorption_at_1_per_μm_eV": 3.25, "onset_above_band_gap_eV": 0.48, "onset_of_direct_absorption_at_10_per_μm_eV": 3.81, "direct_absorption_at_589_nm_per_μm": 0, "efficiency_of_an_ideal_solar_cell_0.5_μm_thick_by_direct_absorption_percent": 2.4}, "structure": {"cell": {"a": 9.817, "c": 5.685}, "sites": [["Ho", "6c", 0.1303, 0.3576, 0], ["Cu", "2a", 0, 0, 0.4515], ["Si", "2b", "1/3", "2/3", 0.5892], ["S", "2b", "1/3", "2/3", 0.2197], ["S", "6c", 0.0958, 0.2579, 0.4687], ["S", "6c", 0.1058, 0.5824, 0.7388]], "relaxed_in": "r²SCAN", "starting_structure": "a calculated one from the Materials Project"}, "ground_state": {"method": "r²SCAN", "program": "our DFT code", "energy_above_hull_meV_per_atom": 0, "magnetic_order_without_4f_moments": "none"}, "notes_on_the_results": {"notes": ["Every transition is moved up by 0.68 eV, which makes the least direct gap 3.01 eV, as in HSE06. The band gap in HSE06 is 2.77 eV, and without phonons nothing is absorbed between the two.", "The transition across r²SCAN's least direct gap, at a point near k = (0.36, 0.23, 0), is weak: its Kane energy 2|p|²/m is 0.01 eV, as a mean over polarisations (0.02 across c and 0.00 along c). The first transition at that point whose mean Kane energy is 1 eV or more lies 1.35 eV higher.", "Some polarisation reaches 1 per μm at 3.24 eV, and at 3.48 eV all of them do, a spread of 0.24 eV. By axis, it is first reached at 3.24 eV across c and 3.48 eV along c.", "Up to 10 eV, the mean ε₂, smoothed, has a peak of 10 at 6.7 eV.", "Sunlight (AM1.5G) offers 3.3 mA/cm² above the band gap of 2.77 eV, of which a film 500 nm thick on a mirror, with no reflection at its front, absorbs 1.1 by direct transitions. With only the radiative loss of a perfect absorber with that gap, a film's efficiency would be 2.4%."], "on_the_method": {"known_error": "We have no test with 4f electrons held in the core, and in our tests on 54 other crystals with direct gaps over 1.2 eV, it missed the refractive index measured below the gap by 3% on average."}}, "run_times": {"this_property": ["Our DFT code, HSE06 single point with band energies (24 atoms, 36 k-points, bands at 4 k-points): 8.1 min on 16 vCPUs (AMD EPYC).", "Our DFT code, r²SCAN single point with independent-particle optics, 2 runs (24 atoms, 45 k-points): 57 s (1 k-point for the optics, 69 empty bands) and 24 min (122 empty bands) on 4 vCPUs (AMD EPYC).", "Together these used 3.9 vCPU-hours."]}}